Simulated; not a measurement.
{"material": "amorphous Si₉₅Y₅ oxynitride with 70% N", "nominal_atomic_percent": {"N": 41.58, "O": 17.82, "Si": 38.57, "Y": 2.03}, "how_its_cells_were_made": "The learned potential PET-MAD-S 1.6 cooled 6 melts of about 101 atoms (starting temperature 3700 to 4200 K) at 81 to 93 K/ps, with its pressure corrected to DFT's, to 45% of their starting temperature, and then to 300 K in a few ps. VASP, in r²SCAN+rVV10 without spin, then relaxed each glass's atoms and volume at 0 K. Springs kept the hot anions from pairing. So fast a quench leaves more disorder than a real glass has, and the composition may really crystallise or unmix.", "cell": "Number 4 of 5. One cell's values scatter about the glass's.", "atoms_in_the_cell": {"N": 42, "O": 18, "Si": 39, "Y": 2}, "structure": {"method": "A learned potential's quench, last relaxed in r²SCAN+rVV10 by our DFT code.", "cubic_cell_side_angstrom": 10.466, "positions_angstrom": {"N": [[5.95, 1.49, 9.9], [3.57, 1.5, 0.81], [4.34, 1.9, 3.39], [3.87, 6.93, 5.2], [8.65, 2.13, 5.82], [3.27, 5.19, 9.82], [9.94, 7.38, 0.15], [10.19, 1.23, 8.06], [6.17, 3.18, 5.24], [0.16, 6.3, 2.84], [9.78, 3.95, 8.15], [8.96, 7.92, 8.11], [3.48, 4.08, 4.7], [6.36, 0.05, 3.8], [0.0, 8.93, 2.47], [6.09, 0.84, 6.86], [9.83, 7.54, 5.27], [3.7, 0.21, 8.54], [6.19, 5.31, 3.73], [6.45, 8.04, 2.68], [0.78, 2.81, 4.52], [9.28, 1.15, 2.67], [8.57, 2.32, 10.4], [7.0, 8.24, 5.61], [0.09, 0.18, 5.09], [4.78, 9.31, 0.38], [7.27, 7.93, 10.41], [0.97, 9.17, 8.59], [9.93, 3.79, 1.9], [1.22, 0.87, 2.44], [8.04, 5.91, 1.75], [7.34, 2.68, 2.64], [4.42, 2.8, 8.16], [5.28, 6.54, 1.14], [2.1, 7.3, 0.84], [1.58, 8.25, 4.38], [5.57, 4.59, 9.42], [1.43, 5.35, 5.03], [2.25, 3.59, 2.22], [8.09, 5.71, 6.73], [7.19, 3.26, 7.9], [10.06, 0.05, 0.16]], "O": [[7.91, 10.29, 9.24], [1.1, 6.54, 8.67], [3.78, 1.67, 5.91], [2.75, 8.91, 6.68], [7.29, 0.28, 1.34], [8.43, 10.09, 6.65], [8.13, 5.49, 9.56], [4.21, 9.63, 4.88], [8.62, 9.42, 3.92], [3.62, 9.96, 2.6], [0.84, 5.1, 0.32], [3.3, 8.07, 9.15], [0.77, 2.66, 10.24], [3.77, 5.22, 7.1], [4.8, 3.94, 1.44], [2.25, 9.82, 0.46], [6.38, 8.8, 7.96], [8.65, 4.57, 4.04]], "Si": [[3.18, 8.5, 0.27], [2.61, 0.37, 1.68], [8.25, 4.69, 8.15], [7.5, 0.93, 2.85], [0.01, 7.74, 8.97], [4.74, 5.15, 0.33], [9.53, 0.81, 6.39], [6.46, 6.32, 2.44], [4.63, 0.17, 3.68], [7.09, 2.3, 6.46], [3.08, 8.43, 5.17], [7.52, 0.94, 10.32], [4.49, 2.75, 4.87], [8.79, 2.61, 1.64], [4.51, 0.52, 10.14], [4.07, 4.44, 8.5], [5.94, 2.98, 9.01], [9.33, 5.21, 2.63], [0.71, 6.8, 4.43], [0.95, 3.69, 1.05], [0.47, 7.53, 1.6], [5.92, 8.19, 0.98], [7.11, 8.92, 3.97], [7.05, 3.87, 3.86], [0.33, 1.37, 3.84], [0.13, 0.02, 9.14], [10.33, 10.44, 1.75], [9.92, 2.63, 9.18], [8.6, 7.34, 6.45], [7.65, 8.71, 8.98], [4.42, 1.28, 7.36], [3.8, 2.77, 1.94], [1.87, 6.08, 10.06], [1.93, 3.88, 3.94], [2.69, 9.25, 8.2], [8.38, 6.63, 0.21], [3.09, 5.51, 5.57], [6.83, 9.74, 6.68], [10.28, 9.06, 4.3]], "Y": [[9.95, 4.07, 5.9], [5.9, 6.1, 5.79]]}}, "density": {"method": "The volume that VASP's r²SCAN+rVV10 gave after the learned potential's quench.", "known_error": "It was 4% from the measured density (root mean square) in 45 oxide glasses and dense films.", "g_per_cm3": 3.11}, "thermal_conductivity": {"method": "Calculated by the harmonic theory of Allen and Feldman, in r²SCAN+rVV10 without spin, by our plane-wave PAW DFT code. That relaxed the cell's atoms again at its volume, to 0.003 eV/Å, and found its force constants by perturbation theory, at 500 eV and Γ. They were interpolated to 4×4×4 wavevectors, with the long-ranged forces of the Born charges. A mode's diffusivity sums its couplings to the others by the heat flux, and we gave that sum's delta function a Gaussian's standard deviation of 1.7 meV, which is four spacings of the lower half of the modes. The modes have Bose–Einstein statistics, and the structure is frozen at every temperature. Anharmonicity, the long free paths of sound waves, any electrons' heat and a film's interfaces are left out.", "known_error": "It usually reads low, and it failed its check on films. For about 55 bulk oxide glasses at room temperature, it gave a median 0.8 of the measured value, and 0.65 to 1.1 for eight in ten. About a quarter of those were measured as diffusivities, which we multiplied by our own heat capacities. For 19 oxide and nitride films the median was 0.8 too, but that range was 0.5 to 1.6, and it predicted the changes between one laboratory's films no better than assuming none. In–Zn and In–Ga–Zn oxides read 0.45 to 0.75, and no oxide of Hf or Zr could be checked. Other temperatures are nearly unchecked, and the cold values can be much lower still, as Si₃N₄'s was at 100 K.", "cautions": ["Some of these results are doubtful; see the notes after them."], "at_300_k_w_per_m_k": 1.24, "along_x_y_and_z_at_300_k_w_per_m_k": [1.12, 1.32, 1.26], "by_temperature_w_per_m_k": {"100 K": 0.453, "150 K": 0.732, "200 K": 0.948, "250 K": 1.11, "300 K": 1.24, "400 K": 1.4, "500 K": 1.51, "600 K": 1.58}, "notes_on_the_results": {"cautions": ["In this cell, halving or doubling the Gaussian changes the value at 100 K by 11%."]}}, "dielectric_response": {"method": "Perturbation theory in r²SCAN+rVV10 by our DFT code, on a shifted 2×2×2 mesh, with the ions' part from the harmonic modes at Γ. One soft mode can dominate that part in a cell.", "known_error": "These weren't themselves checked against measurements. In 356 oxide cells both constants were a median 2% above those of a method in VASP, whose static constant erred by about 25% against measured oxides. That one was 1.6 to 1.8 times too high for five of nine films with much La or Zr, and only 0.4 to 0.6 of the four highest measured constants, those of Nb₂O₅, SrTa₂O₆, LaLuO₃ and a bismuth borate.", "electronic_dielectric_constant": 3.73, "static_dielectric_constant": 8.09, "mean_born_charges_e": {"N": -2.39, "O": -1.99, "Si": 3.31, "Y": 3.62}}, "notes_on_the_results": {"remarks": ["One melt gave no relaxation. The relaxation stalled."]}, "run_times": ["r²SCAN+rVV10 relaxation, perturbation theory with a field and Allen–Feldman sums in our DFT code (101 atoms): 348 s on 16 vCPUs (AMD EPYC)."]}